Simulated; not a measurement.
{"formula": "Sr5Mn5O13", "space_group": "P4/m", "property": "relaxed structure and formation energy", "method": {"name": "r²SCAN+U (U = 1.7 eV on Mn)", "program": "dft", "known_error": "On oxides and halides with a U in our tests, it missed measured formation enthalpies by 0.03 eV per atom and volumes by 1% on average. Its competing phases and elements may have used any of our builds. Put on one zero, their energies agreed within 0.13 meV per atom in nine of ten, but about one magnetic run in fifty ended in another state."}, "notes": ["A learned potential took the relaxation's first steps, and DFT finished it. No distortion of lower symmetry was looked for, except any that an order of spins or orbitals brings, so the crystal may be unstable against one.", "The hull is built from a list of measured and predicted phases of these elements, in the same method. Most of those were relaxed by a learned potential and then loosely by DFT, which in a few left the potential's cell as it was.", "The energies of the metals with a U, and of O₂, F₂ and Cl₂, each have a shift that is fitted to measured formation enthalpies.", "A label such as Sr1 counts that element's sites, in the structure's order.", "The formation energy is relative to fcc Sr (ferromagnetic in r²SCAN, unlike the real metal; the moments lower that metal by about 8 meV per Sr atom), Mn's fitted energy and O₂'s fitted energy.", "Our list of phases has no other structure of this formula, so none was compared.", "Its gap is called direct or indirect in the zone of the magnetic cell, which is twice as large as the crystal's primitive cell and folds its bands.", "In our tests on oxides, the gap in r²SCAN with a U missed measured ones by 0.5 eV on average, and was about as often too wide as too narrow.", "r²SCAN+U can choose the wrong magnetic order, or give one to a crystal that really has none."], "caution": "Some of these results are doubtful; see the notes after them.", "values": {"formation_energy_eV_per_atom": -2.593, "energy_above_hull_meV_per_atom": 4, "band_gap_eV": 1.11, "gap_is_direct": false, "least_direct_gap_eV": 1.13, "density_g_per_cm3": 5.4, "volume_Å3_per_atom": 12.32, "magnetic_order": "antiferromagnetic", "kind_of_order_is_decided_in_this_method": true, "net_moment_μB_per_formula_unit": 0.0, "dimensions_of_bonding": 3, "is_polar": false, "nearest_neighbours_Å": {"Mn–O": 1.87, "Sr–O": 2.58}, "neighbours": {"Sr1": "12 O (8 at 2.78 and 4 at 2.96 Å) [SrO₁₂ cuboctahedron]", "Sr2": "10 O at 2.58 to 2.75 Å", "Mn1": "6 O (2 at 1.91 and 4 at 1.92 Å) [MnO₆ octahedron]", "Mn2": "5 O at 1.87 to 2.05 Å [MnO₅ square pyramid]", "O1, O3 and O4": "2 Mn at 1.87 to 2.05 Å (167 to 180° apart) and 4 Sr at 2.58 to 2.78 Å", "O2": "2 Mn at 1.92 Å (165° apart) and 4 Sr at 2.67 to 2.96 Å"}, "shortest_distances_of_other_pairs_Å": {"Sr–Mn": 3.21, "Sr–Sr": 3.72, "Mn–Mn": 3.76}, "lowest_mixture_of_other_formulas": [{"formula": "Sr2Mn2O5", "space_group": "Pbam", "share_of_atoms": 0.783, "formation_energy_eV_per_atom": -2.611, "structure_is_from": "the Materials Project"}, {"formula": "SrMnO3", "space_group": "C222_1", "share_of_atoms": 0.217, "formation_energy_eV_per_atom": -2.551, "structure_is_from": "the Materials Project"}], "energy_above_that_mixture_meV_per_atom": 4}, "measured": ["Measured at an unlisted temperature: a = 8.615 Å and c = 3.810 Å (Suescun et al., Chemistry of Materials, 2008; COD 4001115). The relaxed volume is 0.2% larger. In the measured cell, the relaxed fractional coordinates put every atom within 0.03 Å of its measured place.", "Measured: volume 12.29 Å³/atom (293 K, diffraction)."], "structure": {"cell": {"a": 8.622, "c": 3.812}, "sites": [["Sr", "1a", 0, 0, 0], ["Sr", "4j", 0.2177, 0.3846, 0], ["Mn", "1d", 0.5, 0.5, 0.5], ["Mn", "4k", 0.0985, 0.6942, 0.5], ["O", "1c", 0.5, 0.5, 0], ["O", "4j", 0.0877, 0.6677, 0], ["O", "4k", 0.0981, 0.2136, 0.5], ["O", "4k", 0.2901, 0.5728, 0.5]], "relaxed_in": "r²SCAN+U (U = 1.7 eV on Mn)", "before_relaxation": {"source": "a measured one from the Crystallography Open Database", "space_group": "P4/m", "cell": {"a": 8.615, "c": 3.81}, "sites": [["Sr", "1a", 0, 0, 0], ["Sr", "4j", 0.2179, 0.3854, 0], ["Mn", "1d", 0.5, 0.5, 0.5], ["Mn", "4k", 0.0983, 0.6972, 0.5], ["O", "1c", 0.5, 0.5, 0], ["O", "4j", 0.0875, 0.6686, 0], ["O", "4k", 0.0973, 0.2129, 0.5], ["O", "4k", 0.2902, 0.5752, 0.5]]}}, "notes_on_the_results": {"notes": ["Through its 12 O, Sr1 shares faces with 6 Sr and 8 Mn, and corners with 12 Sr. Through its 10 O, Sr2 shares faces with 5 Sr and 4 Mn, edges with 1 Sr and 4 Mn, and corners with 10 Sr. Through its 6 O, Mn1 shares faces with 8 Sr, and corners with 6 Mn (Mn–O–Mn 167 to 180°). Through its 5 O, Mn2 shares faces with 4 Sr, edges with 4 Sr, and corners with 5 Mn (Mn–O–Mn 165 to 176°).", "The relaxed crystal is itself among the listed phases, one from the Materials Project, and the Materials Project or the COD lists a sample in its space group.", "Occupations of the d shells' natural orbitals, out of 1 for each spin, with U = 1.7 eV on Mn: Mn1, majority 0.99 × 3, 0.50, 0.45 and minority 0.32, 0.30, 0.16 × 2, 0.15; Mn2, majority 0.99 × 3, 0.93, 0.49 and minority 0.25, 0.14, 0.12, 0.10 × 2.", "The electrons with a U may settle in several states, and this is the lowest that a search found in this cell."]}, "run_times": {"relaxation_and_ground_state": ["The learned potential PET-OMat, first guess at the structure, which DFT may not use (23 atoms): 12 s on 4 vCPUs (AMD EPYC).", "r²SCAN+U single point, 7 runs (spin-polarised): from 17 s (23 atoms, 32 k-points) to 58 s (46 atoms, 90 k-points) on 4 vCPUs, summing to 4.3 min.", "r²SCAN+U single point, 20 runs (spin-polarised): from 8 s (23 atoms, 90 k-points, light settings) to 71 s (46 atoms, 90 k-points) on 16 vCPUs (AMD EPYC), summing to 7.0 min.", "r²SCAN+U single point (23 atoms, 288 k-points, spin-polarised): 4 s on one H100 GPU.", "r²SCAN+U search for the lowest filling of the orbitals (23 atoms, 8 k-points, spin-polarised, light settings): 2.0 min on 4 vCPUs (Intel Xeon Platinum 8488C).", "r²SCAN+U search for the lowest filling of the orbitals (46 atoms, 9 k-points, spin-polarised, light settings): 16 s on 16 vCPUs (AMD EPYC).", "r²SCAN+U relaxation, 3 runs (spin-polarised): from 49 s (46 atoms, 3×3×3 k-mesh, 7 steps) to 2.1 min (23 atoms, 126 k-points, 6 steps) on 4 vCPUs, summing to 4.8 min.", "r²SCAN+U relaxation, 2 runs (46 atoms, spin-polarised): 24 s (36 k-points, 6 steps) and 47 s (32 k-points, 7 steps) on 16 vCPUs (AMD EPYC).", "r²SCAN+U single point with band energies, 2 runs (46 atoms, 90 k-points, spin-polarised): 67 s (bands at 18 k-points) and 84 s (bands at 47 k-points) on 16 vCPUs (AMD EPYC).", "Together these used 3.7 vCPU-hours and 4 s of an H100."]}}